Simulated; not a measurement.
{"formula": "C7H7IN2O", "space_group": "C2/c", "property": "orbital make-up of the electronic states", "method": {"name": "r²SCAN+rVV10, with Löwdin's projections of the states", "program": "our DFT code", "known_error": "In our tests on 61 crystals, our DFT code and VASP agreed within 0.05 eV on a centre and 1 point on a share nine times in ten, but another choice of orbitals often changes a share by 10 to 60% of itself, and typically moves a centre by 0.1 eV, or by 0.3 for an early metal's d and 0.7 for a metal's p."}, "notes": ["Our DFT code projects the states on free atoms' orbitals, made orthogonal by Löwdin's method, and our own script averages over energy, so counts and shares are approximate.", "A shell's centre is the mean energy of the middle 80% of its filled states, over all its element's atoms, and its marks are the means around their 10% and 90% points. Its count includes its share of the bonds, so a formally empty shell has one too.", "Energies are from the valence-band top, and states are counted down to −12 eV. A shell may have gaps between its marks, so its centre is a mean and needn't be a level. Weight in a distant band can pull a mark far out, and the centre too.", "The shares of the highest filled and the lowest empty state are means over any states that are degenerate with them. Those within 0.3 eV can differ, since a flatter band nearby can outweigh that state.", "The rest of the states lies in shells that aren't named, such as most elements' outer s, or in no orbital, as between the atoms.", "These states are calculated without spin–orbit coupling, which would split I 5p.", "The remaining notes are on the crystal's structure and ground state.", "In a crystal of molecules, the gap in r²SCAN+rVV10 was typically 35 to 45% narrower than by G₀W₀ in our tests."], "caution": "Some of these results are doubtful; see the notes after them.", "structure": {"cell": {"a": 29.627, "b": 4.092, "c": 12.796, "beta": 89.66}, "sites": [["C", "8f", 0.0587, 0.0769, 0.3771], ["C", "8f", 0.0964, 0.0282, 0.0512], ["C", "8f", 0.0953, 0.0627, 0.9426], ["C", "8f", 0.1312, 0.1648, 0.1086], ["C", "8f", 0.1297, 0.2377, 0.8926], ["C", "8f", 0.1656, 0.33, 0.0568], ["C", "8f", 0.1653, 0.3691, 0.9489], ["H", "8f", 0.0075, 0.3801, 0.8269], ["H", "8f", 0.0208, 0.2742, 0.1746], ["H", "8f", 0.0337, 0.3584, 0.5012], ["H", "8f", 0.0704, 0.102, 0.5941], ["H", "8f", 0.131, 0.1409, 0.1928], ["H", "8f", 0.1283, 0.2715, 0.8087], ["H", "8f", 0.192, 0.5013, 0.9091], ["O", "8f", 0.0539, -0.0025, 0.2841], ["N", "8f", 0.0056, 0.4404, 0.1265], ["N", "8f", 0.0307, 0.2883, 0.4249], ["I", "8f", 0.2185, 0.4755, 0.6459]], "relaxed_in": "r²SCAN+rVV10", "starting_structure": "a measured one from the Crystallography Open Database"}, "values": {"filled_shells": {"C 2p": {"electrons_per_atom": 2.7, "centre_eV": -4.7, "lower_mark_eV": -9.4, "upper_mark_eV": -1.0}, "H 1s": {"electrons_per_atom": 0.6, "centre_eV": -6.23, "lower_mark_eV": -10.0, "upper_mark_eV": -2.9}, "O 2p": {"electrons_per_atom": 4.7, "centre_eV": -2.97, "lower_mark_eV": -6.6, "upper_mark_eV": -0.7}, "N 2p": {"electrons_per_atom": 3.7, "centre_eV": -5.07, "lower_mark_eV": -9.7, "upper_mark_eV": -0.6}, "I 5p": {"electrons_per_atom": 4.9, "centre_eV": -1.45, "lower_mark_eV": -4.2, "upper_mark_eV": -0.2}}, "shares_within_0.3_eV_of_the_valence_band_top_percent": {"I 5p": 44, "C 2p": 33, "N 2p": 17, "O 2p": 3, "H 1s": 1, "the rest": 2}, "shares_within_0.3_eV_of_the_conduction_band_bottom_percent": {"C 2p": 74, "O 2p": 9, "N 2p": 7, "I 5p": 3, "H 1s": 2, "the rest": 5}, "shares_of_the_highest_filled_state_percent": {"I 5p": 73, "C 2p": 21, "N 2p": 4, "the rest": 1}, "shares_of_the_lowest_empty_state_percent": {"C 2p": 75, "O 2p": 9, "N 2p": 7, "I 5p": 2, "H 1s": 2, "the rest": 5}}, "ground_state": {"method": "r²SCAN+rVV10", "program": "our DFT code", "energy_above_hull_meV_per_atom": 297, "magnetic_order": "none"}, "notes_on_the_results": {"notes": ["What a shell has below the lowest energy that is counted, as in the 2s bands of N, O and F, is left out, so its count can be short. That limit may run through a band here, so the marks and centres of H 1s may depend on it.", "The remaining notes are on the crystal's structure and ground state.", "The crystal's relaxation moved far from the starting structure.", "Its volume ends 8% smaller and its cell's b ends 8% shorter than in the measured structure from which it began. The calculation leaves out thermal and zero-point expansion."]}, "run_times": {"this_property": ["Our DFT code, r²SCAN+rVV10 single point with density of states (72 atoms, 108 k-points, 980-point k-mesh for the density of states): 9.6 min on 16 vCPUs (Intel Xeon)."]}}